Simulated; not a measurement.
{"formula": "BaPd2In2", "space_group": "C2/m", "property": "optical response and colour of a metal", "method": {"name": "r²SCAN", "program": "dft", "known_error": "In our tests on 21 metals, its reflectance near 633 nm missed the measured one by 4 percentage points in the median, but by 19 to 28 in copper, TiN and AuAl₂, and in an earlier test by 38 in VN."}, "notes": ["The spectrum is that of independent particles, without local fields or spin–orbit coupling. The free electrons' damping isn't calculated, but taken as 0.1 eV. The transitions between bands are smeared by 0.1 eV, and their lifetimes, which would smooth peaks and dips, are left out.", "A reflectance is a flat surface's at normal incidence, and the colour is that of its mirror reflection in daylight. They and ε are means over polarisations. The film is free-standing and has that mean ε, and the sunlight is AM1.5G. The sphere is far smaller than the wavelength, and a value for a range is a mean over photon energy. The dip is the lowest clear local minimum from 390 to 750 nm, and its place is only rough.", "The lowest plasmon is taken as the first energy at which ε₁ rises through zero with an ε₂ under 2, or under 5 if that zero is sharp. The strongest peak of energy loss can lie far higher. Over 8 eV ε₁ often grazes zero, so the plasmon can be many eV wide, and another zero could have counted. Its energy hasn't been tested against measurement."], "caution": "The crystal's structure or ground state is in some doubt; see the notes after the results.", "values": {"unscreened_plasma_energy_of_free_electrons_eV": 4.36, "least_unscreened_plasma_energy_over_polarisations_eV": 3.29, "polarisation_of_plasmon_and_onset": "in the direction in which the crystal conducts best", "lowest_plasmon_eV": 9.51, "interband_onset_eV": null, "reflectance_percent": {"450 nm": 43, "550 nm": 59, "633 nm": 64, "650 nm": 65}, "permittivity_at_633_nm": {"ε1": -8.8, "ε2": 13}, "dip_in_reflectance": {"wavelength_nm": 400, "reflectance_percent": 36}, "interband_ε2": {"0.5 eV": 60, "0.75 eV": 39, "1 eV": 24, "1.25 eV": 21, "1.5 eV": 22, "2 eV": 12, "3 eV": 6.0, "5 eV": 4.8}, "plasmonic_quality_−ε1/ε2_at_633_nm": 0.67, "colour_CIELAB": {"L*": 81, "a*": -1, "b*": 16, "C*": 16}, "sunlight_absorbed_by_an_opaque_piece_percent": 38, "daylight_through_a_10_nm_film_percent": 39, "width_of_hyperbolic_range_eV": 0.0, "absorption_of_a_small_sphere_in_water_um2_per_um3": {"400 to 700 nm": 31, "700 to 1350 nm": 6.0}, "mean_interband_ε2_from_800_to_2500_nm": 31}, "structure": {"cell": {"a": 6.79, "b": 7.183, "c": 5.863, "beta": 117.98}, "sites": [["Ba", "2a", 0, 0, 0], ["Pd", "4h", 0, 0.2033, 0.5], ["In", "4i", 0.3812, 0, 0.6973]], "relaxed_in": "r²SCAN", "starting_structure": "a calculated one from the Alexandria database"}, "ground_state": {"method": "r²SCAN", "program": "dft", "energy_above_hull_meV_per_atom": 25, "magnetic_order": "none"}, "notes_on_the_results": {"notes": ["The free electrons' plasma energy is 4.36 eV (5.1 at 15° from a, 4.6 along b and 3.3 at 13° from c). The plasmon is given for light polarised in the direction in which the crystal conducts best. With the transitions between bands, the lowest plasmon lies at 9.51 eV, where that polarisation's ε₁ rises through zero and ε₂, with the free electrons' part, is 1.1.", "Up to 8 eV, the mean ε₂ of the transitions between bands has a local peak of 7.2 at 3.5 eV. For light polarised in the direction in which the crystal conducts best, the ε₂ of the transitions between bands is already over 1 at 0.3 eV, the lowest energy that is looked at, so no onset is given. A clear window, in which it stays under 1 just above the plasmon, is looked for only where the plasmon lies under 5 eV.", "The absorption of a small sphere of it in water has no strong, clear peak between 0.5 and 5 eV, but rises to 91 μm² per μm³ by 5 eV. The sphere's plasmon needs ε₁ near −3.5 and a small ε₂.", "From 2.76 eV to 3.98 eV, ε₁ is negative for one polarisation and positive for another, and that is the widest of several such stretches. But to count as hyperbolic it has to be larger in size than ε₂ in both, and no such range is 0.05 eV wide. Within that stretch it comes nearest at 2.99 eV, where ε is −2.6 + 6.4i at 21° from a and 1.9 + 4.7i at 49° from c.", "The remaining notes are on the crystal's structure and ground state.", "Another structure of this formula, one from Alexandria in space group P4/nmm, lies 8 meV per atom below the crystal."]}, "run_times": {"this_property": ["r²SCAN single point with independent-particle optics (5 atoms, 504 k-points, 252-point k-mesh for the optics, 88 bands, k·p interpolation between the k-points): 93 s on 4 vCPUs (Intel Xeon)."]}}